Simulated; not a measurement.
{"formula": "Ag2HgI3Br", "space_group": "Cm", "property": "refractive index and optical absorption", "method": {"name": "r²SCAN+rVV10 by independent particles, moved to HSE06's gap, without excitons, local fields, phonons or spin–orbit coupling", "program": "dft", "known_error": "In our tests on 54 crystals with direct gaps over 1.2 eV, it missed the refractive index measured below the gap by 3% on average, while Abbe numbers were about a quarter too high, and absorption near the edge was often only half the measured."}, "notes": ["The onsets share the error of HSE06's gap. In our tests on 80 compounds of Cu or Ag, HSE06 missed the measured gap by 0.35 eV on average, and was usually too narrow.", "The remaining notes are on the crystal's structure and ground state.", "r²SCAN+rVV10 puts Cu's and Ag's filled d levels too high, so such a compound's gap is typically 1 to 2 eV too narrow, and can close.", "With spin–orbit coupling a gap in r²SCAN+rVV10 is usually too narrow, so it needn't be nearer the real one than the gap without."], "caution": "Some of these results are doubtful; see the notes after them.", "values": {"refractive_index_at_long_wavelengths": 2.22, "electronic_permittivity": 4.93, "refractive_index_at_589_nm": 2.5, "refractive_index_at_589_nm_by_polarisation": {"at 33° from a": 2.37, "at 32° from c": 2.51, "along b": 2.63}, "birefringence_at_long_wavelengths": 0.139, "birefringence_at_589_nm": 0.263, "abbe_number": null, "onset_of_direct_absorption_at_1_per_μm_eV": 2.12, "onset_above_band_gap_eV": 0.04, "onset_of_direct_absorption_at_10_per_μm_eV": 2.96, "direct_absorption_at_589_nm_per_μm": 0.61, "efficiency_of_an_ideal_solar_cell_0.5_μm_thick_by_direct_absorption_percent": 19.6}, "structure": {"cell": {"a": 8.852, "b": 8.912, "c": 6.228, "beta": 91.08}, "sites": [["Ag", "4b", 0, 0.2334, 0], ["Hg", "2a", 0.2642, 0, 0.508], ["I", "2a", 0.5174, 0, 0.2446], ["I", "4b", 0.2452, 0.2746, 0.7219], ["Br", "2a", 0.9976, 0, 0.2687]], "relaxed_in": "r²SCAN+rVV10", "starting_structure": "a calculated one from the Open Quantum Materials Database"}, "ground_state": {"method": "r²SCAN+rVV10", "program": "dft", "energy_above_hull_meV_per_atom": 23, "magnetic_order": "none"}, "notes_on_the_results": {"notes": ["Every transition is moved up by 0.70 eV, which makes the least direct gap 2.09 eV, as in HSE06. That is also its band gap.", "The transition across r²SCAN+rVV10's least direct gap, at Γ, is allowed: its Kane energy 2|p|²/m is 2.22 eV, as a mean over polarisations. That is summed over the 2 transitions within about 0.03 eV of the lowest. Another strong transition lies only 0.07 eV higher, and isn't counted.", "The polarisations' onsets lie close together: their spread, from where one reaches 1 per μm to where all do, is 0.07 eV.", "Up to 9 eV, the mean ε₂, smoothed by 0.1 eV, has peaks of 3.3 at 4.3 eV, 3.6 at 5.3 eV and 7.0 at 8.3 eV.", "Light of 589 nm lies above the direct gap, so the index there is the real part of a complex one, which we haven't tested and which can change fast with the wavelength. The mean index rises by 0.1185 from 656 to 486 nm, for an Abbe number of 12.7, which doesn't count, since the crystal absorbs at or near those wavelengths.", "Sunlight (AM1.5G) offers 12.7 mA/cm² above the band gap of 2.09 eV, of which a film 500 nm thick on a mirror, with no reflection at its front, absorbs 11.9. With only the radiative loss of a perfect absorber with that gap, a film's efficiency would be 19.6%.", "Spin–orbit coupling, which is left out, narrows the least direct gap by 0.24 eV, and may move the onsets by as much. The absorption at 589 nm could then be much stronger."]}, "run_times": {"this_property": ["HSE06 single point with band energies (7 atoms, 54 k-points, bands at 3 k-points): 44 s on 16 vCPUs (Intel Xeon).", "r²SCAN+rVV10 single point with independent-particle optics (7 atoms, 80 k-points, 101 bands, k·p interpolation between the k-points): 78 s on 4 vCPUs (Intel Xeon).", "r²SCAN+rVV10 single point with independent-particle optics (7 atoms, 80 k-points, 1 k-point for the optics, 13 empty bands): 48 s on 4 vCPUs (Intel Xeon).", "Together these used 20 vCPU-minutes."]}}